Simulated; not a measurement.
{"formula": "FeWN2", "space_group": "P6_3/mmc", "property": "magnetic ground state among collinear orders", "method": {"name": "r²SCAN", "program": "dft", "known_error": "On metals of V to Ni other than oxides and halides in our tests, it told rightly whether a magnet has a net moment or is an antiferromagnet in 82 of 96, made strong magnets' net moments 14% too large on average, and gave moments to 13 of 22 that have no magnetic order. Its competing phases and elements may have used any of our builds. Put on one zero, their energies agreed within 0.13 meV per atom in nine of ten, but about one magnetic run in fifty ended in another state."}, "notes": ["The moments are spins alone, and a site's is that within a sphere whose radius is about 0.4 of its atom's shortest bond.", "The values with spin–orbit coupling rest on a further run, with no atom moved and the spins started along c. All the others leave it out.", "Plain r²SCAN's moments in the antiferromagnetic metals that we tested were about right where the measured ones are large, but 1 to 2 μB too high where those are about 2 μB or less. Plain r²SCAN also gives moments, small or large, to many metals that have no magnetic order."], "caution": "Some of these results are doubtful; see the notes after them.", "structure": {"cell": {"a": 2.871, "c": 11.015}, "sites": [["Fe", "2a", 0, 0, 0], ["W", "2b", 0, 0, 0.25], ["N", "4f", "1/3", "2/3", 0.1315]], "relaxed_in": "r²SCAN", "starting_structure": "a calculated one from the Materials Project"}, "values": {"magnetic_order": "antiferromagnetic", "kind_of_order_is_decided_in_this_method": true, "net_moment_μB_per_formula_unit": 0.0, "site_moments_μB": {"Fe": [3.36, -3.36], "N": [0.15, -0.15]}, "with_spin_orbit": {"sizes_of_spin_moments_μB": {"Fe": 3.35}}, "without_it_on_the_same_k_points": {"sizes_of_spin_moments_μB": {"Fe": 3.35}}, "list_of_orders": [{"order": "the ground state's order (spins opposed in none of the Fe–Fe pairs at 2.87 Å, none at 4.97 Å and all at 5.52 Å)", "energy_meV_per_magnetic_atom": -39}, {"order": "spins opposed in none of the Fe–Fe pairs at 2.87 Å, none at 4.97 Å and half at 5.52 Å", "energy_meV_per_magnetic_atom": -24}, {"order": "parallel spins", "energy_meV_per_magnetic_atom": 0}, {"order": "spins opposed in 2/3 of the Fe–Fe pairs at 2.87 Å, 2/3 at 4.97 Å and all at 5.52 Å", "energy_meV_per_magnetic_atom": 77}]}, "ground_state": {"method": "r²SCAN", "program": "dft", "energy_above_hull_meV_per_atom": 0}, "notes_on_the_results": {"notes": ["By their coarse meshes of k-points, the list's energies can be several meV off.", "Spins are parallel out to 4.97 Å, and opposed in all of the Fe–Fe pairs at 5.51 Å and in none at 5.74 Å. The spins form alternating (001) layers, 5.5 Å apart.", "This is the lowest state found from nine collinear starts. The list's distances and energies, per Fe, are from rougher runs with fewer k-points, on the structure relaxed from parallel spins. With the two compared states relaxed and with the full k-points, this state lies 40 meV per Fe below parallel spins. The list leaves out further states, from +78 up.", "In its magnetic order, a distortion strains the crystal by up to 0.2%, which is averaged out in the structure that is given.", "The ground state's bands, in r²SCAN, touch or overlap only slightly, and that functional can close a real gap.", "The search for the ground state has two passes, and its times and messages cover both. That descent is used where it ends clearly lower. The competing phases had no such descent, so a magnetic one may have a lower state too, which would raise the crystal against it. Other runs, those with parallel spins too, may have ended in higher fillings of the orbitals with no warning, so the differences between the magnetic orders can be off either way.", "The filling of the orbitals can lower the symmetry, and so split sites and k-points that would be equivalent. The space group, polarity and names of k-points here are those of the structure with any slight distortion averaged out. To within 0.01 Å, the relaxed atoms themselves have the space group C2/c."]}}